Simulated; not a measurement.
{"formula": "Tl2NiCl2F2", "space_group": "C2/m", "property": "orbital make-up of the electronic states", "method": {"name": "r²SCAN+U+rVV10 (U = 2.4 eV on Ni), with Löwdin's projections of the states", "program": "our DFT code", "known_error": "In our tests on eleven compounds of Cr to Ni, VASP's U, which acts on other orbitals than our DFT code's, gave the d states 1 to 9 points more of the valence edge, in one made the lowest empty state another band's, and moved the d states' centre up by up to 0.4 eV and the anion's p down by up to 0.6 in the five where those were compared, while another choice of orbitals often changes a share by 10 to 60% of itself."}, "notes": ["Our DFT code projects the states on free atoms' orbitals, made orthogonal by Löwdin's method, and our own script averages over energy, so counts and shares are approximate.", "A shell's centre is the mean energy of the middle 80% of its filled states, over all its element's atoms, and its marks are the means around their 10% and 90% points. Its count includes its share of the bonds, so a formally empty shell has one too.", "What a shell has below the lowest energy that is counted, as in the 2s bands of N, O and F, is left out, so its count can be short.", "Energies are from the valence-band top, and states are counted down to −12 eV, or −17 for Tl 6s. A shell may have gaps between its marks, so its centre is a mean and needn't be a level. Weight in a distant band can pull a mark far out, and the centre too.", "The U lowers the filled states of the shell that it acts on and raises the empty ones, so these figures depend on its size.", "The shares of the highest filled and the lowest empty state are means over any states that are degenerate with them. Those within 0.3 eV can differ, since a flatter band nearby can outweigh that state.", "The rest of the states lies in shells that aren't named, such as most elements' outer s, or in no orbital, as between the atoms. Most metals' empty p shells aren't projected on, so their neighbours' counts and shares take in part of that weight.", "These states are calculated without spin–orbit coupling, which would split Tl 6p.", "The remaining notes are on the crystal's structure and ground state.", "In our tests on five chlorides and bromides, the gap in r²SCAN with a U was up to 1.5 eV too narrow. We have tested no fluoride, whose gap may be several eV too narrow.", "r²SCAN+U+rVV10 can choose the wrong magnetic order, or give one to a crystal that really has none."], "structure": {"cell": {"a": 12.323, "b": 3.6, "c": 7.629, "beta": 120.38}, "sites": [["Tl", "4i", 0.1725, 0, 0.7125], ["Ni", "2a", 0, 0, 0], ["Cl", "4i", 0.4467, 0, 0.7515], ["F", "4i", 0.1738, 0, 0.0534]], "relaxed_in": "r²SCAN+U+rVV10 (U = 2.4 eV on Ni)", "starting_structure": "a calculated one from the Alexandria database"}, "values": {"filled_shells": {"Tl 6s": {"electrons_per_atom": 1.8, "centre_eV": -2.59, "lower_mark_eV": -5.3, "upper_mark_eV": -0.3}, "Tl 6p": {"electrons_per_atom": 0.6, "centre_eV": -2.9, "lower_mark_eV": -5.0, "upper_mark_eV": -0.9}, "Ni 3d": {"electrons_per_atom": 8.2, "centre_eV": -2.93, "lower_mark_eV": -5.1, "upper_mark_eV": -1.3}, "Cl 3p": {"electrons_per_atom": 5.5, "centre_eV": -2.1, "lower_mark_eV": -4.3, "upper_mark_eV": -0.6}, "F 2p": {"electrons_per_atom": 5.6, "centre_eV": -3.39, "lower_mark_eV": -5.2, "upper_mark_eV": -1.3}}, "shares_within_0.3_eV_of_the_valence_band_top_percent": {"Tl 6s": 37, "Cl 3p": 37, "F 2p": 15, "Ni 3d": 8, "Tl 6p": 3, "the rest": 1}, "shares_within_0.3_eV_of_the_conduction_band_bottom_percent": {"Ni 3d": 80, "Cl 3p": 11, "Tl 6p": 5, "Tl 6s": 1, "the rest": 3}, "shares_of_the_highest_filled_state_percent": {"Cl 3p": 43, "Tl 6s": 32, "F 2p": 13, "Ni 3d": 9, "Tl 6p": 2, "the rest": 1}, "shares_of_the_lowest_empty_state_percent": {"Ni 3d": 80, "Cl 3p": 9, "Tl 6p": 6, "F 2p": 1, "Tl 6s": 1, "the rest": 3}}, "ground_state": {"method": "r²SCAN+U+rVV10", "program": "our DFT code", "energy_above_hull_meV_per_atom": 45, "magnetic_order": "antiferromagnetic"}, "run_times": {"this_property": ["Our DFT code, r²SCAN+U+rVV10 single point with density of states (14 atoms, 7×7×7 k-mesh, 16×16×16 k-mesh for the density of states, spin-polarised): 5.1 min on 16 vCPUs (Intel Xeon)."]}}